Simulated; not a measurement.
{"formula": "La10Ge4N3", "space_group": "I4/mmm", "property": "optical response and colour of a metal", "method": {"name": "r²SCAN", "program": "dft", "known_error": "In our tests on 21 metals, its reflectance near 633 nm missed the measured one by 4 percentage points in the median, but by 19 to 28 in copper, TiN and AuAl₂, and in an earlier test by 38 in VN."}, "notes": ["The spectrum is that of independent particles, without local fields or spin–orbit coupling. The free electrons' damping isn't calculated, but taken as 0.1 eV. The transitions between bands are smeared by 0.1 eV, and their lifetimes, which would smooth peaks and dips, are left out.", "A reflectance is a flat surface's at normal incidence, and the colour is that of its mirror reflection in daylight. They and ε are means over polarisations. The film is free-standing and has that mean ε, and the sunlight is AM1.5G. The sphere is far smaller than the wavelength, and a value for a range is a mean over photon energy.", "r²SCAN misplaces the f levels of La, so the transitions from or to them are unreliable.", "The lowest plasmon is taken as the first energy at which ε₁ rises through zero with an ε₂ under 2, or under 5 if that zero is sharp. The strongest peak of energy loss can lie far higher. Over 8 eV ε₁ often grazes zero, so the plasmon can be many eV wide, and another zero could have counted. Its energy hasn't been tested against measurement."], "values": {"unscreened_plasma_energy_of_free_electrons_eV": 3.02, "least_unscreened_plasma_energy_over_polarisations_eV": 1.98, "polarisation_of_plasmon_and_onset": "across c", "lowest_plasmon_eV": 11.23, "interband_onset_eV": null, "reflectance_percent": {"450 nm": 43, "550 nm": 47, "633 nm": 44, "650 nm": 44}, "permittivity_at_633_nm": {"ε1": 5.3, "ε2": 15}, "interband_ε2": {"0.5 eV": 41, "0.75 eV": 30, "1 eV": 13, "1.25 eV": 8.4, "1.5 eV": 12, "2 eV": 14, "3 eV": 13, "5 eV": 7.8}, "colour_CIELAB": {"L*": 73, "a*": -2, "b*": 3, "C*": 3}, "sunlight_absorbed_by_an_opaque_piece_percent": 52, "daylight_through_a_10_nm_film_percent": 30, "width_of_hyperbolic_range_eV": 0.0, "absorption_of_a_small_sphere_in_water_um2_per_um3": {"400 to 700 nm": 16, "700 to 1350 nm": 8.5}, "mean_interband_ε2_from_800_to_2500_nm": 19}, "structure": {"cell": {"a": 5, "c": 35.714}, "sites": [["La", "4c", 0, 0.5, 0], ["La", "4e", 0, 0, 0.0698], ["La", "4e", 0, 0, 0.2156], ["La", "8g", 0, 0.5, 0.14], ["Ge", "4e", 0, 0, 0.3027], ["Ge", "4e", 0, 0, 0.4312], ["N", "2a", 0, 0, 0], ["N", "4e", 0, 0, 0.1451]], "relaxed_in": "r²SCAN", "starting_structure": "a calculated one from the Alexandria database"}, "ground_state": {"method": "r²SCAN", "program": "dft", "energy_above_hull_meV_per_atom": 43, "magnetic_order": "none"}, "notes_on_the_results": {"notes": ["The free electrons' plasma energy is 3.02 eV (3.4 across c and 2.0 along c). The plasmon is given for light polarised across c, where the crystal conducts best. That polarisation's ε₁ first rises through zero at 1.21 eV, but with an ε₂ of 8.4 that is too damped to count as a plasmon. The lowest zero that is sharp, or has little loss, is the plasmon at 11.23 eV.", "Up to 8 eV, the mean ε₂ of the transitions between bands has a local peak of 16 at 2.2 eV. For light polarised across c, the ε₂ of the transitions between bands is already over 1 at 0.3 eV, the lowest energy that is looked at, so no onset is given. A clear window, in which it stays under 1 just above the plasmon, is looked for only where the plasmon lies under 5 eV.", "At 633 nm, depending on the polarisation, it reflects 43% across c and 46% along c, a contrast of 3 points.", "Between 0.5 and 5 eV, a small sphere of it in water absorbs with its most prominent peak at 1.17 eV, where its cross-section for each volume is 13 μm² per μm³ and ε is −2.1 + 8.8i for the polarisation that absorbs most. By 5 eV that cross-section has risen further, to 60. The sphere's plasmon needs ε₁ near −3.5 and a small ε₂.", "From 4.35 eV to 5.01 eV, ε₁ is negative for one polarisation and positive for another, and that is the widest of several such stretches. But to count as hyperbolic it has to be larger in size than ε₂ in both, and no such range is 0.05 eV wide. Within that stretch it comes nearest at 4.73 eV, where ε is −0.78 + 6.7i across c and 0.83 + 7.2i along c."]}, "run_times": {"this_property": ["r²SCAN single point with independent-particle optics (17 atoms, 144 k-points, 340 bands, k·p interpolation between the k-points): 6.2 min on 4 vCPUs (AMD EPYC)."]}}